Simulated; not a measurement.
{"formula": "YCu2ScO4", "space_group": "P-3m1", "property": "band gap under pressure", "method": {"name": "r²SCAN, from cells of slightly less and more volume with the shape and atoms relaxed, at 0 K", "program": "dft", "known_error": "In our tests of r²SCAN on nine mostly stiff crystals without moments, the gap's dE/d ln V was on average 1.0 eV from the measured one and its dE/dP 7 meV per GPa, though a soft crystal's error per GPa can be many times that."}, "notes": ["The remaining notes are on the crystal's structure and ground state.", "r²SCAN binds monovalent Cu in oxides too weakly against divalent Cu and the metal, by about 0.1 eV for each Cu atom in our test against measurement. So it makes Cu₂O unstable against CuO and Cu, though the real one is stable.", "r²SCAN puts Cu's and Ag's filled d levels too high, so such a compound's gap is typically 0.8 to 1.5 eV too narrow, and can close."], "caution": "Some of these results are doubtful; see the notes after them.", "values": {"gap_slope_with_pressure_meV_per_GPa": 5.6, "gap_slope_with_log_volume_eV": -0.73, "least_direct_gap_slope_with_log_volume_eV": -0.55, "hydrostatic_bulk_modulus_GPa": 131}, "structure": {"cell": {"a": 3.381, "c": 11.348}, "sites": [["Y", "1a", 0, 0, 0], ["Cu", "2d", "1/3", "2/3", 0.2569], ["Sc", "1b", 0, 0, 0.5], ["O", "2d", "1/3", "2/3", 0.0969], ["O", "2d", "1/3", "2/3", 0.4165]], "relaxed_in": "r²SCAN", "starting_structure": "a calculated one from the Open Quantum Materials Database"}, "ground_state": {"method": "r²SCAN", "program": "dft", "energy_above_hull_meV_per_atom": 59, "band_gap_eV": 2.67, "magnetic_order": "none"}, "notes_on_the_results": {"notes": ["With 2% less and more volume (steps of 0.02 in ln V), and the shape and atoms relaxed, the pressure changes by +2.71 and −2.51 GPa, which is a bulk modulus of 131 GPa. Each 1% of volume changes a by 0.43% and c by 0.13%.", "The r²SCAN gap changes by +12 meV when squeezed and by −17 meV when stretched, so dE/d ln V is −0.73 eV and dE/dP is 5.6 meV per GPa.", "The least direct gap changes by +9 meV when squeezed and by −14 meV when stretched, so its dE/d ln V is −0.55 eV and its dE/dP is 4.2 meV per GPa.", "A slope of under 1 eV in the volume is within the method's error, so even its sign is unsure."]}, "run_times": {"this_property": ["r²SCAN relaxation in a fixed cell, 5 runs (8 atoms, 450 k-points): from 6 s (2 steps) to 11 s (3 steps) on 16 vCPUs (AMD EPYC), summing to 43 s.", "r²SCAN single point with band energies, 3 runs (8 atoms, 98 k-points, bands at 52 k-points): 8 s each on 4 vCPUs (AMD EPYC), summing to 24 s.", "Together these used 13 vCPU-minutes."]}}